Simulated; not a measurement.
{"formula": "PdAuBi2", "space_group": "P-3m1", "property": "orbital make-up of the electronic states", "method": {"name": "r²SCAN, with Löwdin's projections of the states", "program": "our DFT code", "known_error": "In our tests on 61 crystals, our DFT code and VASP agreed within 0.05 eV on a centre and 1 point on a share nine times in ten, but another choice of orbitals often changes a share by 10 to 60% of itself, and typically moves a centre by 0.1 eV, or by 0.3 for an early metal's d and 0.7 for a metal's p."}, "notes": ["Our DFT code projects the states on free atoms' orbitals, made orthogonal by Löwdin's method, and our own script averages over energy, so counts and shares are approximate.", "A shell's centre is the mean energy of the middle 80% of its filled states, over all its element's atoms, and its marks are the means around their 10% and 90% points. Its count includes its share of the bonds, so a formally empty shell has one too.", "Energies are from the Fermi level, and states are counted down to −12 eV, or −17 for Bi 6s and Bi 6p. A shell may have gaps between its marks, so its centre is a mean and needn't be a level. Weight in a distant band can pull a mark far out, and the centre too.", "Densities of states are of both spins, and are converged to about 5%, except beside narrow peaks and in dips. Those at the Fermi level are averaged over about 0.1 eV, so beside a steep edge they take in its tail.", "The rest of the states lies in shells that aren't named, such as most elements' outer s, or in no orbital, as between the atoms. Most metals' empty p shells aren't projected on, so their neighbours' counts and shares take in part of that weight.", "These states are calculated without spin–orbit coupling, which would split Au 5d and Bi 6p."], "values": {"filled_shells": {"Pd 4d": {"electrons_per_atom": 9.3, "centre_eV": -3.13, "lower_mark_eV": -5.0, "upper_mark_eV": -1.7}, "Au 5d": {"electrons_per_atom": 9.7, "centre_eV": -4.59, "lower_mark_eV": -5.5, "upper_mark_eV": -2.9}, "Bi 6s": {"electrons_per_atom": 1.9, "centre_eV": -10.94, "lower_mark_eV": -12.2, "upper_mark_eV": -4.5}, "Bi 6p": {"electrons_per_atom": 3.2, "centre_eV": -3.16, "lower_mark_eV": -5.7, "upper_mark_eV": -0.5}}, "states_at_the_fermi_level_per_eV_per_atom": 0.39, "mean_states_per_eV_per_atom_in_ranges_from_the_fermi_level": {"−1.5 to 0 eV": 0.51, "−0.3 to 0 eV": 0.44, "0 to 0.3 eV": 0.34, "0 to 1.5 eV": 0.39}, "shares_at_the_fermi_level_percent": {"Bi 6p": 66, "Pd 4d": 12, "Au 5d": 7, "Bi 6s": 4, "the rest": 10}, "states_at_the_fermi_level_per_eV_per_atom_of_its_element": {"Pd 4d": 0.19, "Au 5d": 0.11, "Bi 6s": 0.033, "Bi 6p": 0.52}}, "structure": {"cell": {"a": 4.452, "c": 5.634}, "sites": [["Pd", "1a", 0, 0, 0], ["Au", "1b", 0, 0, 0.5], ["Bi", "2d", "1/3", "2/3", 0.225]], "relaxed_in": "r²SCAN", "starting_structure": "a calculated one from the Open Quantum Materials Database"}, "ground_state": {"method": "r²SCAN", "program": "our DFT code", "energy_above_hull_meV_per_atom": 0, "magnetic_order": "none"}, "notes_on_the_results": {"notes": ["Within 1.5 eV of the Fermi level the density of states, per eV and atom and averaged over about 0.1 eV, is highest (0.57) at the lower end of that range. Within 1.5 eV of the Fermi level it is lowest (0.29) at +0.40 eV."]}, "run_times": {"this_property": ["Our DFT code, r²SCAN single point with density of states (4 atoms, 567 k-points, 3,468-point k-mesh for the density of states): 31 s on 4 vCPUs (AMD EPYC)."]}}